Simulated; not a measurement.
{"film": "amorphous In–Ga–Zn oxide (In:Ga:Zn = 2:3:1)", "defect": "none", "method": "Plane-wave PAW DFT in VASP 6.6.1, with the potentials In_d, Ga_d_GW, Zn, O and H, at 450 eV, in a periodic amorphous cell of about 72 metal atoms, made self-consistent at the one k-point (¼, ¼, ¼). Each run begins with a rough one in PBEsol, which in a charged cell gives a BRMIX warning, as it starts from neutral atoms. Every run is a single point at a structure that r²SCAN relaxed in our DFT code, in a cell that a learned potential had quenched. r²SCAN and LAK are meta-GGAs, and HSE06 is a screened hybrid. A shift is a core electron's binding energy, as XPS sees it, less its element's mean in the perfect cell. An initial-state shift has no hole, and is that of the depth of r²SCAN's 1s level, for the metals too. A shift with the hole comes from the cost in total energy of taking an electron from one atom's O 1s, In 3d, Ga 2p or Zn 2p shell and out of the cell, while the valence electrons relax, without spin, and the atoms and the other core electrons are held. That cost less the 1s level's depth is set against its mean over eight O, or two atoms of that metal, drawn at random from the perfect cell, and the difference is added to the initial-state shift. So a cell's drawn atoms of one element have the same mean shift in every method, and the methods' agreement on the metals is partly by construction. The crystals were relaxed in r²SCAN in VASP, and then run likewise. In, Ga and Zn count as bonded to O within 2.65, 2.35 and 2.5 Å, and to H within 2.45, 2.2 and 2.25, and H to O within 1.3.", "film's_making": "The film is modelled by 8 cubic, periodic and stoichiometric cells of 174 atoms, with no surface and no hydrogen of their own. A learned potential cooled each from a melt, at 10 K/ps from 1,900 to 700 K, at no pressure. r²SCAN relaxed the cells to zero pressure, though a cube keeps a shear stress of about 1 GPa, and aged them: it put a vacancy (neutral, and +2) or a proton at each O, or a hydride beside each metal atom, relaxed, undid that and relaxed again, and kept any form that was over 0.04 eV lower with no O–O or metal–metal bond. A wider search can still find lower ones. A sputtered or ALD film isn't made so, and its structure may differ.", "known_errors": "An initial-state shift can have the wrong sign beside a defect: in our first 450 or so defects, r²SCAN's hole added 0.4 to 1.0 eV at a hydroxyl, and took 0.3 to 1.0 eV from a metal with trapped electrons, 0.2 ± 0.1 from a hydride's metal and 0.1 ± 0.2 from an O beside a vacancy. Beside a charged defect that was alone, with no free carriers, the shifts would be roughly 0.2 eV higher for each positive charge and lower for each negative one, which can be 100% of them, and that isn't added. The few drawn atoms leave the zero of the shifts with a hole unsure by about 0.04 eV, or 8% of a shift of 0.5 eV. In five defects' cells, a cutoff of 600 eV or four k-points moved r²SCAN's shifts by at most 0.01 eV, or 2% of their mean size. Between gases, such shifts were within about 5% of those of PySCF with all electrons, though each metal had only two or three gases. No larger cell was tried, and no second code has repeated a film.", "lab_check": "Against hydroxyls' measured O 1s shifts in eight crystalline hydroxides and oxyhydroxides, r²SCAN's were 14% (0.16 eV) off on average, mostly too small, which passes our bar of 25%. LAK's and HSE06's were 12% off. In amorphous InGaZnO₄, ZnGa₂O₄ and ZnAl₂O₄, seven separations of O 1s from a metal's line, less the same in that metal's own oxide, were 92% (0.23 eV) off in r²SCAN, which misses that bar, though the sources themselves scatter by 0.1 to 0.3 eV. The shifts of metal–metal bonds in GaSe and InSe had the right sign and were 33% too small, but are too few for a test. No shift at a vacancy or a hydride was checked.", "series": "XPS shifts: perfect cells of amorphous In–Ga–Zn oxide (In:Ga:Zn = 2:3:1)", "cell": {"name": "cell 3", "atoms": "In24 Ga36 Zn12 O102", "side_Å": 12.95, "film's_density_g/cm³": 5.81}, "atoms": [{"line": "In 3d of atom 0", "neighbours": "O at 2.11, 2.12, 2.12, 2.14, 2.25 and 2.29 Å; nearest metal Zn at 2.79 Å", "initial-state_shift_in_r²SCAN_eV": -0.18, "shift_with_the_hole_eV": {"r²SCAN": -0.14, "LAK": -0.16, "HSE06": -0.14}}, {"line": "In 3d of atom 20", "neighbours": "O at 2.16, 2.19, 2.20, 2.21, 2.23 and 2.34 Å; nearest metal Zn at 2.99 Å", "initial-state_shift_in_r²SCAN_eV": 0.34, "shift_with_the_hole_eV": {"r²SCAN": 0.3, "LAK": 0.32, "HSE06": 0.3}}, {"line": "Ga 2p of atom 27", "neighbours": "O at 1.80, 1.82, 1.90 and 1.92 Å; nearest metal In at 3.00 Å", "initial-state_shift_in_r²SCAN_eV": -0.01, "shift_with_the_hole_eV": {"r²SCAN": 0.03, "LAK": 0.02, "HSE06": 0.05}}, {"line": "Ga 2p of atom 54", "neighbours": "O at 1.83, 1.86, 1.87 and 1.93 Å; nearest metal In at 2.90 Å", "initial-state_shift_in_r²SCAN_eV": -0.14, "shift_with_the_hole_eV": {"r²SCAN": -0.18, "LAK": -0.17, "HSE06": -0.19}}, {"line": "Zn 2p of atom 66", "neighbours": "O at 2.01, 2.10, 2.11, 2.14 and 2.19 Å; nearest metal Zn at 3.01 Å", "initial-state_shift_in_r²SCAN_eV": 0.05, "shift_with_the_hole_eV": {"r²SCAN": 0.14, "LAK": 0.18, "HSE06": 0.14}}, {"line": "Zn 2p of atom 68", "neighbours": "O at 1.89, 1.94, 1.96 and 2.34 Å; nearest metal Ga at 2.89 Å", "initial-state_shift_in_r²SCAN_eV": -0.11, "shift_with_the_hole_eV": {"r²SCAN": -0.2, "LAK": -0.24, "HSE06": -0.2}}, {"line": "O 1s of atom 78", "neighbours_(and_how_many_O_each_metal_has)": "Ga at 1.84 Å (4 O), Ga at 1.86 Å (4 O), Zn at 2.01 Å (5 O)", "initial-state_shift_in_r²SCAN_eV": -0.14, "shift_with_the_hole_eV": {"r²SCAN": -0.03, "LAK": 0.0, "HSE06": -0.03}}, {"line": "O 1s of atom 82", "neighbours_(and_how_many_O_each_metal_has)": "Ga at 1.88 Å (4 O), Ga at 1.88 Å (4 O), Ga at 1.89 Å (5 O)", "initial-state_shift_in_r²SCAN_eV": 0.47, "shift_with_the_hole_eV": {"r²SCAN": 0.66, "LAK": 0.66, "HSE06": 0.69}}, {"line": "O 1s of atom 118", "neighbours_(and_how_many_O_each_metal_has)": "Ga at 1.82 Å (4 O), Ga at 1.85 Å (5 O), In at 2.22 Å (6 O)", "initial-state_shift_in_r²SCAN_eV": -0.4, "shift_with_the_hole_eV": {"r²SCAN": -0.25, "LAK": -0.25, "HSE06": -0.26}}, {"line": "O 1s of atom 131", "neighbours_(and_how_many_O_each_metal_has)": "Ga at 1.85 Å (4 O), Zn at 2.11 Å (5 O), In at 2.13 Å (6 O), In at 2.24 Å (6 O)", "initial-state_shift_in_r²SCAN_eV": -0.15, "shift_with_the_hole_eV": {"r²SCAN": -0.19, "LAK": -0.22, "HSE06": -0.19}}, {"line": "O 1s of atom 143", "neighbours_(and_how_many_O_each_metal_has)": "Zn at 1.89 Å (4 O), In at 2.04 Å (4 O), In at 2.20 Å (6 O)", "initial-state_shift_in_r²SCAN_eV": -0.56, "shift_with_the_hole_eV": {"r²SCAN": -0.83, "LAK": -0.84, "HSE06": -0.83}}, {"line": "O 1s of atom 144", "neighbours_(and_how_many_O_each_metal_has)": "Ga at 1.83 Å (4 O), In at 2.11 Å (6 O), In at 2.19 Å (6 O)", "initial-state_shift_in_r²SCAN_eV": -0.5, "shift_with_the_hole_eV": {"r²SCAN": -0.61, "LAK": -0.6, "HSE06": -0.61}}, {"line": "O 1s of atom 155", "neighbours_(and_how_many_O_each_metal_has)": "Ga at 1.89 Å (5 O), Zn at 2.12 Å (5 O), In at 2.24 Å (6 O), In at 2.33 Å (6 O)", "initial-state_shift_in_r²SCAN_eV": -0.55, "shift_with_the_hole_eV": {"r²SCAN": -0.74, "LAK": -0.76, "HSE06": -0.76}}, {"line": "O 1s of atom 163", "neighbours_(and_how_many_O_each_metal_has)": "Ga at 1.82 Å (4 O), Ga at 1.84 Å (4 O), In at 2.25 Å (6 O)", "initial-state_shift_in_r²SCAN_eV": -0.1, "shift_with_the_hole_eV": {"r²SCAN": 0.04, "LAK": 0.04, "HSE06": 0.04}}], "initial-state_shifts_of_all_its_atoms_in_r²SCAN_eV": {"In": {"atoms": 24, "standard_deviation": 0.31, "least": -0.53, "most": 0.67, "mean_by_neighbours,_where_three_or_more_have_them": {"the 3 with 5 O": 0.0, "the 19 with 6 O": -0.02}}, "Ga": {"atoms": 36, "standard_deviation": 0.27, "least": -0.58, "most": 0.55, "mean_by_neighbours,_where_three_or_more_have_them": {"the 22 with 4 O": 0.05, "the 14 with 5 O": -0.08}}, "Zn": {"atoms": 12, "standard_deviation": 0.24, "least": -0.53, "most": 0.49, "mean_by_neighbours,_where_three_or_more_have_them": {"the 6 with 4 O": -0.06, "the 5 with 5 O": -0.03}}, "O": {"atoms": 102, "standard_deviation": 0.37, "least": -0.82, "most": 0.82, "mean_by_neighbours,_where_three_or_more_have_them": {"the 9 with Ga2Zn": -0.03, "the 5 with Ga3": 0.43, "the 12 with In2Ga": -0.39, "the 7 with In2Ga2": 0.44, "the 8 with In2GaZn": 0.0, "the 5 with In3Ga": 0.18, "the 4 with In3Zn": -0.09, "the 23 with InGa2": -0.06, "the 3 with InGa2Zn": 0.62, "the 4 with InGa3": 0.37, "the 9 with InGaZn": -0.2, "the 4 with InGaZn2": 0.17}}}, "mean_binding_energy_of_O_1s_less_a_metal_line's,_less_the_same_in_its_crystalline_oxide_eV": {"In 3d, against In₂O₃": {"r²SCAN": 0.22, "LAK": 0.2, "HSE06": 0.19}, "Ga 2p, against β-Ga₂O₃": {"r²SCAN": -0.24, "LAK": -0.22, "HSE06": -0.23}, "Zn 2p, against ZnO": {"r²SCAN": -0.34, "LAK": -0.36, "HSE06": -0.31}}, "mean_seconds_for_one_hole_on_16_vCPUs,_with_the_last_two_starting_from_r²SCAN's_orbitals": {"the start in PBEsol": 272, "r²SCAN": 431, "LAK": 530, "HSE06": 2820}, "run_times": ["r²SCAN ground state, with core levels and field gradients, in VASP (174 atoms): 784 s on 16 vCPUs (AMD EPYC).", "single points with a core hole in r²SCAN, then LAK, then HSE06, in VASP, 14 runs (174 atoms): 2,937 to 5,479 s each on 16 vCPUs (AMD EPYC, Intel Xeon).", "LAK ground state, with core levels and field gradients, in VASP (174 atoms): 747 s on 16 vCPUs (AMD EPYC).", "HSE06 ground state, with core levels and field gradients, in VASP (174 atoms): 4,142 s on 16 vCPUs (Intel Xeon)."]}